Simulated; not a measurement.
{"series": "A molecule breaks one of a surface atom's bonds (the etchant: X₂; the proton's relay: none; the surface: Si(100)-(2×1), with one X on each dimer atom; the site: 1; the bond: to *SiX (a dimer bond); the atom's end groups: X; the atom's bonds to the solid: 3; the reacting element: Sn)", "what_changes": "the halogen X", "about": "These values are gathered from the members' own records, and the series may have further members that aren't given here. A pair of members is compared in the methods that have both. The methods disagree on it if two put it in opposite orders, each by more than any stated margin, and it's otherwise too close to tell if one is within that margin. Signs are counted likewise. A percentage is null where the mean size is within the margin. Agreement between methods doesn't show that they're right.", "quantities": [{"quantity": "the reaction energy, in eV", "methods_and_checks": ["Plane-wave PAW DFT on slabs in VASP 6.6.1, with no zero-point terms. A learned potential proposed the structures, r²SCAN+rVV10 converged them, and any other method is a single point on those. Where 17 saddles from the same search were set against experiments, mostly for small molecules on silicon and metals, r²SCAN+rVV10's energy from the gas was off by 0.38 eV on average (70% of their mean size), and too low in 16. Against seven measured activation energies of eliminations from silanes, halodisilanes and germanes in the gas, r²SCAN+rVV10 with zero-point terms was off by 0.18 eV on average (8%), and missed our mark on the changes between like reactions (0.28 eV off, or about 100% of their mean size). On those molecules ωB97M-V (7%) and CCSD(T) (5%) met our marks. The highest step of one atom's removal didn't predict the measured activation energies of eight whole etches of Si and SiO₂, and missed our mark. Three of those, all by halogens or their atoms, had a stage for which no path to a stable product was found, and the other five were off by 0.8 eV on average (about 80%). These checks, and any counts of repeated searches, are from calculations in our DFT code, another code. The quickest 26 of 28 steps that were searched afresh in both codes had the same sort of outcome, though in one a search found only a part of the path. Their r²SCAN+rVV10 barriers and other energies differed by a mean 0.018 eV (under 2%), and by at most 0.05 eV but for two reaction energies (0.13 and 0.28 eV), whose searches probably found different products. The other 2 weren't compared. RPBE has no dispersion term, so can put a state that dispersion binds, as it does a large adsorbed molecule, far too high. The methods' agreement is therefore also counted without it."], "members": [{"member": "F", "note": "Its own record lists a doubt. A search for the etchant's first reaction there has a record of its own.", "r²SCAN+rVV10": -7.66, "HSE06-D3(BJ)": -7.32, "rev-vdW-DF2": -7.19, "RPBE": -6.46}, {"member": "Cl", "note": "Its own record lists a doubt. One of its states has no gap, and so no true spin state. It's to the lowest product found. In the lowest product one of the etchant's atoms bridges two others.", "r²SCAN+rVV10": -2.03, "HSE06-D3(BJ)": -1.88, "rev-vdW-DF2": -1.89, "RPBE": -0.46}], "agreement": {"margin": 0.03, "all methods but RPBE": {"on_each_member's_sign": {"agree": 2, "disagree": 0}, "on_each_pair's_order": {"agree": 1, "disagree": 0}}, "all methods": {"on_each_member's_sign": {"agree": 2, "disagree": 0}, "on_each_pair's_order": {"agree": 1, "disagree": 0}}, "HSE06-D3(BJ) against r²SCAN+rVV10": {"on_each_member's_sign": {"agree": 2, "disagree": 0}, "on_each_pair's_order": {"agree": 1, "disagree": 0}, "mean_difference": 0.245, "mean_absolute_difference_as_percent_of_the_mean_size": 5.1, "mean_absolute_difference_in_changes_between_members_as_percent_of_their_mean_size": 3.4}, "rev-vdW-DF2 against r²SCAN+rVV10": {"on_each_member's_sign": {"agree": 2, "disagree": 0}, "on_each_pair's_order": {"agree": 1, "disagree": 0}, "mean_difference": 0.305, "mean_absolute_difference_as_percent_of_the_mean_size": 6.3, "mean_absolute_difference_in_changes_between_members_as_percent_of_their_mean_size": 5.9}, "RPBE against r²SCAN+rVV10": {"on_each_member's_sign": {"agree": 2, "disagree": 0}, "on_each_pair's_order": {"agree": 1, "disagree": 0}, "mean_difference": 1.39, "mean_absolute_difference_as_percent_of_the_mean_size": 28.6, "mean_absolute_difference_in_changes_between_members_as_percent_of_their_mean_size": 6.6}}}]}